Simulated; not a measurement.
{"formula": "CuIn2PS2", "space_group": "I-4m2", "property": "point defect", "of": {"defect": "Ni on Cu's site"}, "method": {"name": "HSE06 supercell at one k-point, with the atoms held where r²SCAN left them after a search in PBEsol, and corrected for its size", "program": "VASP 6.6.1, with our DFT code for the band gap and the permittivities, our DFT code for the step to the valence-band top, and pydefect 0.10.1 for the correction", "known_error": "Twelve levels of V to Ni in five semiconductors, none an oxide or halide, lay 0.2 eV too near the valence band on average and up to 0.75. Any check of this hybrid's levels against measurement, here or in the notes, used r²SCAN's step from the supercell's highest filled level to the valence-band top. None was repeated with the hybrid's own step, which is used here. That step is calculated in our DFT code, and is taken to be the same in VASP."}, "notes": ["Charges from +3 to −1 were calculated, in a supercell of 54 atoms whose images lie 12.0 Å apart. There, at one mean-value k-point, away from Γ, VASP relaxed 21 defect structures with PBEsol, and then, with r²SCAN, the best at each charge that the defect held. A relaxation stops, often at its first step in the second functional, once it is predicted to gain under 4 meV more in the first or 8 meV in the second, and that gain is counted. One that runs out of steps may have up to 50 meV left. The size correction (after Kumagai and Oba) uses a static permittivity of 11.1 to 11.8 by axis, from our DFT code's perturbation theory with r²SCAN. That functional gives this crystal a direct gap of only 0.22 eV, so the permittivity is a rough one, from a coarse k-mesh that avoids the points of high symmetry.", "Where Ni has a partly filled d or f shell, its levels are less sure, since its structures and spins come from semilocal functionals, and a hybrid too can misplace such a shell.", "Only the nearest neighbours are listed, so longer bonds may be left out.", "The remaining notes are on the crystal's structure and ground state.", "r²SCAN puts Cu's and Ag's filled d levels too high, so such a compound's gap is typically 0.6 to 1.1 eV too narrow, and can close."], "structure": {"cell": {"a": 4.039, "c": 16.707}, "sites": [["Cu", "2a", 0, 0, 0], ["In", "4e", 0, 0, 0.3409], ["P", "2c", 0, 0.5, 0.25], ["S", "4f", 0, 0.5, 0.5699]], "relaxed_in": "r²SCAN", "starting_structure": "a calculated one, made by putting other elements into a structure from the Materials Project or the Crystallography Open Database and relaxing it with the learned potential PET-OMat"}, "values": {"host_band_gap_eV": 0.98, "stable_charges": [1, 0], "transition_levels": [{"charges": "+1/0", "above_valence_band_eV": 0.62, "below_conduction_band_eV": 0.36}]}, "ground_state": {"method": "r²SCAN", "program": "our DFT code", "energy_above_hull_meV_per_atom": 16, "magnetic_order": "none"}, "notes_on_the_results": {"notes": ["VASP then ran HSE06 on three of the defect's structures and on the perfect cell, with the atoms held. Those are the states that were stable in r²SCAN or might become so, with any other spin that lay lowest in PBEsol but that neither of the two could hold, and the hybrid hasn't tested any other charge. The valence-band top is the perfect cell's highest level, moved by HSE06's own step from its k-point to the true top, and the gap of 1.0 eV is HSE06's by our DFT code. The step from the perfect cell's highest filled level to the valence-band top is 0.20 eV, by two HSE06 runs in our DFT code on r²SCAN's structures: the perfect supercell at its one k-point, and the crystal's own cell on a k-mesh. Having only one k-point shifts that level, usually downwards through the exact exchange, and counting the step from it cancels that error.", "As the Fermi level rises through the gap, the defect's charge goes from +1 to 0. (+1/0) lies 0.62 eV above the valence-band top and 0.36 eV below the conduction-band bottom. No negative state was found to be stable in the gap.", "Counting from the valence-band top, the study from r²SCAN's energies, in the same gap, has (+1/0) at 0.84 eV.", "At a charge of +1, with two unpaired electrons and 84% of the atoms' spin on one Ni, it has 4 S at 2.29 to 2.32 Å, where Cu had 4 S at 2.33 Å. At a charge of 0, with one unpaired electron and 95% of the atoms' spin on one Ni, it has 4 S at 2.29 Å, where Cu had 4 S at 2.33 Å.", "In HSE06 some of the charge is in a band at a charge of +3, so that state is left out."]}, "run_times": {"this_property": ["Our DFT code, r²SCAN single point (6 atoms, 64 k-points): 7 s on 4 vCPUs (AMD EPYC).", "Our DFT code, HSE06 single point with band energies, 2 runs (6 atoms, 147 k-points): 39 s (bands at 1 k-point) and 53 s (bands at 3 k-points) on 16 vCPUs (AMD EPYC).", "Our DFT code, HSE06 single point (6 atoms, 147 k-points): 48 s on 16 vCPUs (Intel Xeon).", "Our DFT code, r²SCAN single point with band energies (6 atoms, 147 k-points, bands at 4 k-points): 7 s on 4 vCPUs (AMD EPYC).", "Our DFT code, r²SCAN DFPT permittivity and Born charges with their ground state (6 atoms, 64 k-points): 2.6 min on 4 vCPUs (AMD EPYC).", "Our DFT code, r²SCAN DFPT Γ-point phonons with their ground state (6 atoms, 64 k-points): 11 min on 4 vCPUs (AMD EPYC).", "pydefect, finite-size charge corrections, 24 runs: 2 to 3 s each on 4 vCPUs, summing to 55 s.", "Our DFT code, HSE06 single point of the perfect supercell for the step to the valence-band top (54 atoms, 1 k-point): 25 s on 16 vCPUs (Intel Xeon).", "Our DFT code, HSE06 single point with band edges for the step to the valence-band top (6 atoms, 147 k-points): 52 s on 16 vCPUs (Intel Xeon).", "Its runs, timed or not, include those on the perfect crystal, and the semilocal search for the defect's structures."]}}